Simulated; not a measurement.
{"formula": "Na3Nd2DySe6", "space_group": "C2/m", "property": "effective masses", "method": {"name": "r²SCAN+rVV10 without spin–orbit coupling or phonons, as the bare bands' conductivity masses, averaged over each edge's carriers at 300 K", "program": "Our DFT code and BoltzTraP2 26.3.1", "known_error": "We have no test with 4f electrons in the core, and in our tests against HSE06 with spin–orbit coupling, r²SCAN's mean masses were 8% off for the electrons of 12 semiconductors and 13% off for the holes of nine, which were mostly too light."}, "notes": ["A carrier's mass is the harmonic mean over directions.", "The distance to the next band is the least at one k-point, among the states within 0.1 eV of the edge.", "Real 4f levels, which are left out, can lie within the gap, and then take the place of a band edge.", "Coordinates of k are in the reciprocal axes of the conventional cell.", "The remaining notes are on the crystal's structure and ground state.", "Nd and Dy are calculated as trivalent, with their 4f electrons held in the core, so those moments and levels are left out. Their PAW files are pslibrary's, regenerated with an added f projector that was set by agreement with VASP.", "The gap in r²SCAN+rVV10 is usually too narrow, but the 4f levels that are left out, above all Pr's and Tb's, can really lie inside a wide gap, and make the real one narrower still."], "structure": {"cell": {"a": 7.274, "b": 12.599, "c": 7.291, "beta": 109.45}, "sites": [["Na", "2a", 0, 0, 0], ["Na", "4g", 0, 0.3321, 0], ["Nd", "4h", 0, 0.1664, 0.5], ["Dy", "2d", 0, 0.5, 0.5], ["Se", "4i", 0.2544, 0, 0.7373], ["Se", "8j", 0.2418, 0.3374, 0.738]], "relaxed_in": "r²SCAN+rVV10", "starting_structure": "a calculated one from the Alexandria database"}, "values": {"electron_mass_mₑ": 0.49, "electron_masses_by_direction_mₑ": {"along a": 0.45, "along b": 0.45, "normal to the ab plane": 0.63}, "electron_density_of_states_mass_mₑ": 1.3, "effective_density_of_conduction_states_at_300_K_per_cm3": 3.5e+19, "conduction_bottom_at": "zone-boundary point k = (0, 1, 0)", "distance_to_the_next_conduction_band_eV": 0.36, "hole_mass_mₑ": 1.0, "hole_masses_by_direction_mₑ": {"at 5° from the normal to the ab plane": 1.0, "across that direction": 1.1}, "hole_density_of_states_mass_mₑ": 2.2, "effective_density_of_valence_states_at_300_K_per_cm3": 8.4e+19, "valence_top_at": "Γ", "distance_to_the_next_valence_band_eV": 0.0}, "ground_state": {"method": "r²SCAN+rVV10", "program": "our DFT code", "energy_above_hull_meV_per_atom": 3, "magnetic_order_without_4f_moments": "none"}, "notes_on_the_results": {"notes": ["Two bands meet at the valence top, to within 5 meV."]}, "run_times": {"this_property": ["Our DFT code, r²SCAN+rVV10 single point with band energies, 6 runs (12 atoms, 36 k-points): from 13 s (bands at 63 k-points) to 34 s (bands at 320 k-points) on 16 vCPUs (Intel Xeon), summing to 2.3 min.", "BoltzTraP2, band interpolation and Boltzmann transport (12 atoms, 6 bands, 701 irreducible k-points): 25 s on 4 vCPUs (AMD EPYC).", "Together these used 39 vCPU-minutes."]}}